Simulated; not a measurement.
{"fragment": "H", "formula": "H", "covered_by": "B*, 26 in the cell, or 23.2 a nm²", "face": "Mo(110)", "about": "Part of a network of reactions for the thermal atomic layer deposition of Mo on itself. The slab was cut from the crystal at rev-vdW-DF2's lattice (a = 3.149 Å), and is 6.7 Å thick, with its lowest 50% of atoms held. In rev-vdW-DF2's tests of this slab with Cl, CO and an adatom, a finer k-mesh than the energies' moved an energy of adsorption by up to 0.03 eV (1.5%), a wider cell (where the site was the same) by 0.02 eV (0.8%), and more held layers by 0.02 eV (0.9%), where the percentages are of those energies' mean size. ", "method": "Plane-wave PAW DFT in our DFT code. rev-vdW-DF2 made the structures and vibrations, from starts that learned potentials proposed, and r²SCAN+rVV10, optB88-vdW and RPBE are single points on those structures. optB88-vdW is close kin to rev-vdW-DF2, so their agreement shows little. RPBE has no dispersion, so it binds large fragments too weakly, to the slab and to each other. A star marks what is adsorbed. Energies are electronic, with no zero-point energy unless they say so. PET-MAD ran with D3 dispersion. The slab is Mo64, with its lowest 32 atoms held, in a cell of 1.12 nm² by 22.5 Å, with a dipole correction. Its k-mesh is 2×2 shifted for structures and 3×3 for energies, which are extrapolated from a Gaussian smearing of 0.2 eV. Each energy had a search for lower electronic states. rev-vdW-DF2's also tested for a magnet, and the other methods have spin only where it found one. In a bond or a structure the slab's atoms are marked (s) and the layer's (l), and z is from the slab's highest atom under the layer alone. Atoms count as bonded within 1.22 times the sum of their covalent radii plus 0.1 Å, and hollows of different stacking aren't told apart. Wavenumbers are with the slab held still, so by the reduced mass the stretch of a bond to one of its atoms is too low, by up to about half where that atom is much the lighter. The layer is held still too, so the stretch of a heavy atom's bond to one of its light atoms can be several times too low. The layer serves as the surface. Its atoms stay near their places in the lowest arrangement found in which all touch the slab, and none of the slab's moves by over about 1.8 Å. Each energy is taken against that layer alone. Whatever the equation names is added to the whole layer. Whether such a layer would form, or last at a process's temperature, isn't tested here.", "the_layer_alone_in_rev-vdW-DF2": {"copies_by_their_bonds": {"B to 3 Mo": 22, "B to 4 Mo": 4}, "contacts_of_bonding_length_between_copies": {"B–B": 40}}, "known_errors": ["Against 9 binding energies of H, O and small molecules on Ru, Rh and Ir, derived from measurements, the mean absolute error was 0.33 eV (29% of the mean size) in rev-vdW-DF2, 0.49 (43%) in r²SCAN+rVV10, 0.33 (29%) in optB88-vdW and 0.29 (25%) in RPBE. In rev-vdW-DF2, all of them were too strong. RPBE's error is mostly that of NH₃ and two alkanes, which it binds too weakly or not at all. In rev-vdW-DF2, 7 differences between them of over 0.2 eV (0.61 on average) were 25% off, and 100% had the right sign. So rev-vdW-DF2 missed our pass mark (0.2 eV and 25%, with differences under 50% off and 85% right in sign). Trends between faces are barely tested. No measured case had a halogen, a precursor or a large ligand, or was on Mo or a compound.", "That check is of clean faces. Among spectators only two values were checked, water's binding among O on Ru and CO's barrier to burning among O on Rh (with 0.44 of a layer, against the measured 0.5), and the mean absolute error was 0.18 eV (20% of the mean size) in rev-vdW-DF2, 0.33 (37%) in r²SCAN+rVV10, 0.18 (21%) in optB88-vdW and 0.27 (30%) in RPBE. These are too few for a pass.", "A lower arrangement may exist. A fragment that is no step's reactant has seldom had such a start.", "Of 161 random states and tops on covered faces, a search twice as long from another seed found one lower by over 0.1 eV for 29 (18%), by 1.12 eV at most, and only a higher one for 25. It found one for 1 of the 2 that had none.", "In 14 random cases with no spin in the narrower cells, VASP's r²SCAN+rVV10 gave the saddles' heights over their two ends within 0.008 eV of this program's on average (1.0% of their mean size), and 0.04 eV at worst."], "search": "The learned potential PET-MAD relaxed 32 starts. Another learned potential relaxed the lowest again, with more starts. DFT relaxed 5 of the proposed structures.", "reaction": "0.5 H2(g) → H*", "its_energy_eV": {"covered": {"rev-vdW-DF2": -0.68, "r²SCAN+rVV10": -0.74, "optB88-vdW": -0.66, "RPBE": -0.57, "range": "0.17 eV, 26% of their mean size (0.08 eV without RPBE)", "signs": "agree"}, "clean": {"rev-vdW-DF2": -0.7, "r²SCAN+rVV10": -0.81, "optB88-vdW": -0.67, "RPBE": -0.58}}, "rise_from_the_clean_face_eV": {"rev-vdW-DF2": 0.02, "r²SCAN+rVV10": 0.07, "optB88-vdW": 0.01, "RPBE": 0.01, "range": "0.06 eV, of values near zero (0.06 eV without RPBE)", "signs": "too near zero to tell"}, "in_rev-vdW-DF2": {"bonded": "H to 1 B", "bonded_on_the_clean_face": "H to 3 Mo", "bonds_to_the_slab_Å": {"H1–B(l)": [1.21]}, "bader_charge_e": -0.45, "work_function_eV": {"the_layer_alone": 5.95, "with_it": 5.88}, "wavenumbers_cm-1": "509 600 2369", "structure_Å": "H1 0.00 0.00 2.56; B(l) 0.31 -0.22 1.41"}, "run_times": ["a search for a fragment's layers with the learned potential PET-MAD (90 atoms): 1,291 s on 16 vCPUs (AMD EPYC).", "anneals by molecular dynamics, and relaxations with a learned potential, and not DFT (90 atoms): 108 s on one shared H100.", "relaxations with a learned potential, and not DFT, 2 runs (90 to 91 atoms): 1 to 4 s each on one shared H100.", "rev-vdW-DF2 relaxation of a slab in our DFT code, 9 runs (90 to 91 atoms): 45 to 184 s each on 16 vCPUs (AMD EPYC, Intel Xeon).", "rev-vdW-DF2 single point on a slab in our DFT code, with a search for lower electronic states, 4 runs (90 to 91 atoms): 88 to 352 s each on 16 vCPUs (AMD EPYC, Intel Xeon).", "a search for a fragment's poses with the learned potential PET-MAD (91 atoms): 151 s on 16 vCPUs (Intel Xeon).", "r²SCAN+rVV10 single point on a slab in our DFT code, with a search for lower electronic states, 2 runs (90 to 91 atoms): 150 to 191 s each on 16 vCPUs (AMD EPYC, Intel Xeon).", "optB88-vdW single point on a slab in our DFT code, with a search for lower electronic states, 2 runs (90 to 91 atoms): 36 to 217 s each on 16 vCPUs (AMD EPYC, Intel Xeon).", "RPBE single point on a slab in our DFT code, with a search for lower electronic states, 2 runs (90 to 91 atoms): 41 to 88 s each on 16 vCPUs (AMD EPYC, Intel Xeon).", "rev-vdW-DF2 force constants of an adsorbate by finite differences in our DFT code (91 atoms): 273 s on 16 vCPUs (Intel Xeon)."]}